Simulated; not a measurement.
{"formula": "ZnTe", "crystal": "ZnTe", "space_group": "F-43m", "property": "how much a point defect lowers the lattice thermal conductivity", "of": {"defect": "a vacancy on Te's site", "site": "4c (0.25, 0.25, 0.25)", "charge": 2, "unpaired_electrons": 0, "masses_amu": {"Te": 127.6}, "1e20_per_cm3_as_percent_of_the_atoms": 0.29}, "series": ["Defects on Te's site in ZnTe, at a charge of +2, as scatterers of heat", "A vacancy on Te's site in ZnTe, at each charge, as a scatterer of heat", "A vacancy on Te's site in different crystals, at a charge of +2, as a scatterer of heat"], "method": {"programs": "VASP 6.6.1 for the forces, phono3py 4.13 for three-phonon scattering and the Boltzmann equation, FourPhonon 1.3 for four-phonon scattering, and our own scripts for the sum over the three lowest branches, isotope scattering (by Tamura's formula), relaxations, force constants and T-matrix", "steps": ["The defect was relaxed in r²SCAN from only 3 starting structures, which ended within 0.01 eV of each other, and the lowest was kept, so a lower structure may have been missed. Its charge and spin were chosen to give a closed shell, and we haven't checked that this charge is the stable one at any Fermi level.", "It was relaxed in r²SCAN in supercells of 64 and 216 sites, and from r²SCAN's structure in HSE06 and in PBEsol in 64, each at that method's own lattice constants, in a uniform background charge. Since one k-point can distort a defect in the small supercell, r²SCAN relaxed it there with 4 symmetric ones, and the force that one alone then leaves was taken out of the other two methods' relaxations. Its distances and stretching constants are given for the large supercell in r²SCAN, and for the small one in the other two.", "In each of those, force constants were calculated for the first neighbours of the vacant site, and for any far-moved or spin-bearing atoms and their neighbours, by moves of ±0.02 Å, with symmetry used for equivalent atoms. HSE06 and PBEsol take the change from the small supercell to the large one from r²SCAN. Further out, to about 12 Å, the change in the force constants comes from the defect's strain and the pure crystal's third-order constants.", "Each phonon's rate of scattering is the T-matrix's, which holds to all orders for one defect in an endless crystal (after Mingo and others, 2010). It's averaged over the defect's orientations, multiplied by the concentration, and added to the phonon's other rates. A rate that is given for a frequency is a weighted mean over the phonons within about 12% of it, each scaled to it as the fourth power (or within about 20% and as the square, for the pure crystal's). So near a sharp resonance it can be far from the rate at that very frequency. Mass and bonds interfere, so their separate parts don't add up to the whole. A resonance here is a frequency at which one scattering channel's phase shift rises through an odd multiple of π/2, where that channel scatters as strongly as it can. It may be sharp or very broad, and is counted only if the shift goes on by at least 0.1π before it falls back. The shifts are found with the crystal's spectrum smoothed over about 0.2% of its highest frequency, so a resonance that needs a sharper feature of that spectrum, such as a flat band's edge, isn't counted. In 200 tests on coarser grids of frequencies and wavevectors, 96% gave the same result within 3%. In the others the lowest resonance moved by up to 60%, or was found on only one grid.", "The pure crystal was relaxed in each method, at 0 K and with no thermal expansion. HSE06's was relaxed in r²SCAN with the hybrid's change in the forces and stress added, as found in a supercell of 64 atoms.", "Its harmonic force constants come from moving each atom by ±0.02 Å, in r²SCAN in a supercell of 216 atoms. HSE06's and PBEsol's are those, plus the method's own difference from r²SCAN in 64 atoms. Each supercell has one k-point, away from Γ, and a cutoff of 420 eV. The dipoles' long-range part has VASP's Born charges in PBEsol, and the electronic permittivity in r²SCAN from our DFT code. It's multiplied by 1.06 in HSE06 and 0.84 in PBEsol, as fitted to their distant force constants.", "Its third- and fourth-order constants were fitted to the forces in small, randomly shaken supercells, in r²SCAN and in PBEsol. HSE06 has no fit of its own. It takes r²SCAN's, with the third order multiplied by 0.99, the ratio of the two methods' cubic forces in one shaken supercell.", "The conductivity is the lattice's alone, with three-phonon, four-phonon and natural isotope scattering, and is a mean over directions unless one is named. Relaxation times were summed over a mesh of 29,791 wavevectors, except in the three lowest branches, which our own script summed over 6,000 distinct ones that crowd towards Γ. There the three- and four-phonon rates are interpolated, with the three-phonon ones near Γ calculated on meshes two and four times as fine. For longer waves than were calculated, both are taken to fall as the square of the frequency. What the full solution of the Boltzmann equation adds to the relaxation times' result was taken from a mesh of 9,261 wavevectors, and the tunnelling between branches was added."], "known_error": "This method missed our pass mark against measurements at 300 K. For 11 impurities that give few free carriers, r²SCAN's added thermal resistivity is typically off by a factor of 1.6, either way, where the mark was 1.5. The worst three are off by 2.5 to 3, and the conductivity itself typically by 22%. Of 21 pairs of their samples that differ clearly, 15 are in the right order. A twelfth impurity gave no result. It's much worse for dopants that give free carriers. For five in Si, 3C-SiC and GaN, the measured added resistivity is typically four times r²SCAN's, and can be far more, probably because the carriers' own scattering is left out. So these values aren't those of a crystal with that many free carriers. The change in the force constants is cut off beyond the nearest atoms, in every method alike. Against r²SCAN's own forces for a frozen sound wave, on ten dopants, that put the bonds' part of the scattering off by about 10% in the middle of the acoustic band, and by a typical factor of 1.5 (2.7 at worst) at the lowest frequencies tested, either way. Against published calculations of 12 defects, r²SCAN's added resistivity is within 40% for nine. For three shallow dopants it's about two to four times smaller than theirs, which we haven't explained."}, "results": {"r²SCAN": {"mean_conductivity_at_300_K_without_free_carriers_W_per_m_K": {"pure": 18.3, "1e17 per cm³": 18.2, "1e18 per cm³": 17.7, "1e19 per cm³": 14.3, "1e20 per cm³": 6.69, "1e21 per cm³": 2.27}, "defects_per_cm3_that_lower_it_by": {"a tenth": 3.7e+18, "half": 4.7e+19}, "with_1e20_defects_per_cm3": {"fall_at_300_K_percent": 63, "added_thermal_resistivity_at_300_K_m_K_per_kW": 95, "other_conductivities_W_per_m_K": {"at 200 K": {"pure": 29.7, "with_defects": 8.53}, "at 400 K": {"pure": 12.8, "with_defects": 5.56}, "at 600 K": {"pure": 7.64, "with_defects": 4.18}, "with boundaries that limit free paths to 20 nm, at 300 K": {"pure": 3.06, "with_defects": 1.98}, "with boundaries that limit free paths to 100 nm, at 300 K": {"pure": 6.65, "with_defects": 3.23}, "with boundaries that limit free paths to 1000 nm, at 300 K": {"pure": 13.0, "with_defects": 4.92}}, "below_which_half_of_the_heat_is_carried_by_relaxation_times_at_300_K": {"frequency_THz": {"pure": 1.0}, "free_path_nm": {"pure": 380}}, "mean_scattering_rates_of_phonons_at_300_K_per_ns": {"0.5 THz": {"by_the_defects": 1.2, "in_the_pure_crystal": 3.7}, "1 THz": {"by_the_defects": 33, "in_the_pure_crystal": 6.8}, "1.5 THz": {"by_the_defects": 100, "in_the_pure_crystal": 49}, "2 THz": {"by_the_defects": 100, "in_the_pure_crystal": 67}}}, "lowest_resonance": {"frequency_THz": 2.5}, "the_neighbours_of_the_empty_site": [{"to": "4 Zn", "distance_Å": 3.29}], "Te's_neighbours_in_the_pure_crystal": [{"to": "4 Zn", "distance_Å": 2.65, "stretching_constant_eV_per_Å2": 3.4}]}, "HSE06": {"mean_conductivity_at_300_K_without_free_carriers_W_per_m_K": {"pure": 17.5, "1e17 per cm³": 17.4, "1e18 per cm³": 17.0, "1e19 per cm³": 13.8, "1e20 per cm³": 6.42, "1e21 per cm³": 2.14}, "defects_per_cm3_that_lower_it_by": {"a tenth": 3.8e+18, "half": 4.8e+19}, "with_1e20_defects_per_cm3": {"fall_at_300_K_percent": 63, "added_thermal_resistivity_at_300_K_m_K_per_kW": 98, "other_conductivities_W_per_m_K": {"at 200 K": {"pure": 28.4, "with_defects": 8.16}, "at 400 K": {"pure": 12.2, "with_defects": 5.34}, "at 600 K": {"pure": 7.27, "with_defects": 4.0}, "with boundaries that limit free paths to 20 nm, at 300 K": {"pure": 2.95, "with_defects": 1.91}, "with boundaries that limit free paths to 100 nm, at 300 K": {"pure": 6.41, "with_defects": 3.12}, "with boundaries that limit free paths to 1000 nm, at 300 K": {"pure": 12.5, "with_defects": 4.78}}, "below_which_half_of_the_heat_is_carried_by_relaxation_times_at_300_K": {"frequency_THz": {"pure": 1.0}, "free_path_nm": {"pure": 390}}, "mean_scattering_rates_of_phonons_at_300_K_per_ns": {"0.5 THz": {"by_the_defects": 1.3, "in_the_pure_crystal": 3.7}, "1 THz": {"by_the_defects": 33, "in_the_pure_crystal": 6.9}, "1.5 THz": {"by_the_defects": 100, "in_the_pure_crystal": 51}, "2 THz": {"by_the_defects": 100, "in_the_pure_crystal": 69}}}, "lowest_resonance": {"frequency_THz": 2.5}, "the_neighbours_of_the_empty_site": [{"to": "4 Zn", "distance_Å": 3.29}], "Te's_neighbours_in_the_pure_crystal": [{"to": "4 Zn", "distance_Å": 2.66, "stretching_constant_eV_per_Å2": 3.4}]}, "PBEsol": {"mean_conductivity_at_300_K_without_free_carriers_W_per_m_K": {"pure": 21.6, "1e17 per cm³": 21.5, "1e18 per cm³": 20.6, "1e19 per cm³": 15.4, "1e20 per cm³": 6.85, "1e21 per cm³": 2.39}, "defects_per_cm3_that_lower_it_by": {"a tenth": 2.4e+18, "half": 3.2e+19}, "with_1e20_defects_per_cm3": {"fall_at_300_K_percent": 68, "added_thermal_resistivity_at_300_K_m_K_per_kW": 100, "other_conductivities_W_per_m_K": {"at 200 K": {"pure": 36.4, "with_defects": 8.83}, "at 400 K": {"pure": 14.7, "with_defects": 5.69}, "at 600 K": {"pure": 8.43, "with_defects": 4.24}, "with boundaries that limit free paths to 20 nm, at 300 K": {"pure": 2.9, "with_defects": 1.93}, "with boundaries that limit free paths to 100 nm, at 300 K": {"pure": 6.35, "with_defects": 3.18}, "with boundaries that limit free paths to 1000 nm, at 300 K": {"pure": 13.5, "with_defects": 4.91}}, "below_which_half_of_the_heat_is_carried_by_relaxation_times_at_300_K": {"frequency_THz": {"pure": 0.91}, "free_path_nm": {"pure": 560}}, "mean_scattering_rates_of_phonons_at_300_K_per_ns": {"0.5 THz": {"by_the_defects": 1.4, "in_the_pure_crystal": 3.5}, "1 THz": {"by_the_defects": 40, "in_the_pure_crystal": 6.1}, "1.5 THz": {"by_the_defects": 95, "in_the_pure_crystal": 62}, "2 THz": {"by_the_defects": 100, "in_the_pure_crystal": 83}}}, "lowest_resonance": {"frequency_THz": 2.4}, "the_neighbours_of_the_empty_site": [{"to": "4 Zn", "distance_Å": 3.25}], "Te's_neighbours_in_the_pure_crystal": [{"to": "4 Zn", "distance_Å": 2.63, "stretching_constant_eV_per_Å2": 3.7}]}}, "agreement": "At 300 K, 1e20 of these defects per cm³ lower the mean conductivity by 63% in r²SCAN, 63% in HSE06 and 68% in PBEsol. So the methods agree closely on the added resistivity, whose largest value is 1.05 times the smallest. The lowest resonance is at 2.5 THz in r²SCAN, 2.5 THz in HSE06 and 2.4 THz in PBEsol.", "structure": {"host": {"cell_in_Å": {"r²SCAN": {"a": 6.114}, "HSE06": {"a": 6.138}, "PBEsol": {"a": 6.071}}, "sites_in_r²SCAN": [["Zn", "4a", 0.0, 0.0, 0.0], ["Te", "4c", 0.25, 0.25, 0.25]], "starting_structure": "a measured one from the Crystallography Open Database"}, "nearby_atoms_in_r²SCAN_in_Å_from_the_empty_site_with_x_along_a_and_y_in_the_plane_of_a_and_b": [["Zn", -1.9, -1.9, -1.9], ["Zn", 1.9, 1.9, -1.9], ["Zn", 1.9, -1.9, 1.9], ["Zn", -1.9, 1.9, 1.9], ["Te", 3.09, 3.09, 0.04], ["Te", -3.09, 0.04, -3.09], ["Te", 3.09, 0.04, 3.08], ["Te", 3.09, -3.09, -0.04], ["Te", 0.04, -3.09, -3.09], ["Te", -3.09, 3.08, -0.04], ["Te", 0.04, 3.09, 3.09], ["Te", -3.09, -3.09, 0.04], ["Te", -0.04, 3.09, -3.09], ["Te", -0.04, -3.09, 3.09], ["Te", 3.09, -0.04, -3.09], ["Te", -3.09, -0.04, 3.09]]}, "notes": {"on all the methods": ["These values are for this defect alone, spread at random, with no clusters or precipitates. The higher concentrations may be far more than the crystal can dissolve.", "A charged defect comes with free carriers or with other defects that balance its charge, and their own scattering is left out, as is any heat that carriers conduct. For a shallow dopant, the free carriers can scatter more than the dopant does.", "The charge's pull on the ions is included only within the supercell. In 16 tests in r²SCAN, carrying it on to 11 Å by Coulomb's law typically raised the added resistivity by about 10% (from −4 to +21%), so it's probably a little low here, unless other charges screen that pull. The rates at the lowest frequencies typically rose by half, and at most nearly threefold, while some others fell. In 56 more tests it moved the lowest resonance by over 10% in about a tenth, and at most by a factor of two.", "Spin–orbit coupling is left out.", "In r²SCAN, the added resistivity at 1e20 per cm³ changes by 1.2% without the finest mesh of wavevectors, by relaxation times.", "The pure crystal's own force constants and scattering rates were calculated once beforehand, in 942 core-hours, which the runs below leave out.", "VASP prints its BRMIX warning once in a charged cell's first, rough run, since that starts from neutral atoms' density. That one is harmless."]}, "run_times": ["r²SCAN relaxation in VASP, 16 runs (63 to 215 atoms): 466 to 9,151 s each on 32 vCPUs (AMD EPYC, Intel Xeon).", "r²SCAN relaxation in VASP (63 atoms): 306 s on 16 vCPUs (Intel Xeon).", "r²SCAN force constants in VASP (63 atoms): 2,832 s on 16 vCPUs (AMD EPYC).", "the change in the force constants, and the supercell's stability, 8 runs: 1 to 3 s each on 4 vCPUs (AMD EPYC, Intel Xeon).", "r²SCAN force constants in VASP, 2 runs (215 atoms): 10,652 to 10,836 s each on 32 vCPUs (AMD EPYC, Intel Xeon).", "the T-matrix, and the Boltzmann equation in phono3py, 3 runs: 274 to 391 s each on 16 vCPUs (AMD EPYC, Intel Xeon).", "the scattering's phase shifts, for any resonances, 3 runs: 85 to 114 s each on 16 vCPUs (AMD EPYC).", "HSE06 relaxation in VASP (63 atoms): 937 s on 32 vCPUs (Intel Xeon).", "HSE06 force constants in VASP, 2 runs (63 atoms): 1,404 to 1,958 s each on 32 vCPUs (AMD EPYC, Intel Xeon).", "PBEsol relaxation in VASP (63 atoms): 381 s on 16 vCPUs (AMD EPYC).", "PBEsol force constants in VASP (63 atoms): 1,035 s on 16 vCPUs (AMD EPYC)."]}